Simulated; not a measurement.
{"formula": "C8H6CdClN3O3S", "space_group": "P2_1", "property": "electronic permittivity and Born charges", "method": {"name": "HSE06 perturbation theory, with the ions held, on the structure from r²SCAN+rVV10", "program": "dft", "known_error": "In our tests of HSE06 on 19 crystals without moments, the electronic permittivity was typically 2% from the measured one, and at worst 35% too low, but no tested crystal was molecular or hydrogen-bonded."}, "notes": ["The indices and the reflectance, at normal incidence, hold well below the gap and above the vibrations, and the polarisability is by Clausius and Mossotti's relation. A single permittivity is a mean over directions, and the single index and the reflectance follow from the mean electronic permittivity. The principal indices are listed lowest first, and the birefringence is their spread.", "Tensors have x along a and y in the plane of a and b, and a Born tensor is that of the atom at its site's listed position, with a row for each direction of the field. An element's sites are numbered in the structure's order.", "The structure's stability wasn't tested in HSE06.", "The remaining notes are on the crystal's structure and ground state.", "The gap in r²SCAN+rVV10 is typically 20 to 30% too narrow, by our tests."], "values": {"electronic_permittivity": 2.86, "refractive_index": 1.69, "principal_refractive_indices": [1.62, 1.627, 1.82], "birefringence": 0.2, "reflectance_below_the_gap": 0.066, "electronic_polarisability_Å3_per_formula_unit": 23.7, "electronic_permittivity_tensor": [[2.94, 0, 0.33], [0, 2.63, 0], [0.33, 0, 3.03]], "born_charges_e": [{"site": "Cd", "mean": 2.62, "tensor": [[2.37, -0.17, 0.23], [-0.03, 2.7, 0.16], [0.08, -0.1, 2.79]]}, {"site": "C1", "mean": -0.1, "tensor": [[-0.01, 0.04, 0.15], [0.11, -0.09, 0.04], [-0.2, -0.07, -0.18]]}, {"site": "C2", "mean": -0.28, "tensor": [[-0.3, -0.1, -0.11], [-0.04, -0.25, -0.02], [-0.09, -0.08, -0.28]]}, {"site": "C3", "mean": -0.13, "tensor": [[-0.23, 0.03, -0.19], [0.05, -0.08, 0.03], [-0.06, 0, -0.09]]}, {"site": "C4", "mean": -0.14, "tensor": [[-0.15, -0.04, -0.24], [0.05, -0.17, 0.08], [0.01, -0.01, -0.1]]}, {"site": "C5", "mean": 0.51, "tensor": [[0.71, -0.02, 0.42], [-0.04, 0, 0.05], [0.55, 0.04, 0.82]]}, {"site": "C6", "mean": -0.14, "tensor": [[-0.05, -0.08, 0.02], [-0.03, -0.13, -0.06], [-0.11, 0, -0.24]]}, {"site": "C7", "mean": 0.39, "tensor": [[0.64, 0.31, 0.24], [0.12, 0.18, 0.21], [0.43, 0.34, 0.35]]}, {"site": "C8", "mean": 0.39, "tensor": [[0.48, -0.38, 0.29], [-0.16, 0.15, -0.25], [0.21, -0.39, 0.56]]}, {"site": "O1", "mean": -1.58, "tensor": [[-1.06, -0.15, 0.13], [-0.28, -1.76, 0.65], [0.35, 0.72, -1.94]]}, {"site": "O2", "mean": -1.6, "tensor": [[-1.06, 0.18, 0.08], [0.24, -1.86, -0.62], [0.26, -0.84, -1.88]]}, {"site": "O3", "mean": -1.49, "tensor": [[-2.28, 0.14, 0.18], [0, -1.12, 0.04], [0.05, -0.06, -1.08]]}, {"site": "N1", "mean": -0.66, "tensor": [[-0.83, -0.21, -0.36], [0.04, -0.48, 0.01], [-0.5, -0.24, -0.68]]}, {"site": "N2", "mean": -0.68, "tensor": [[-0.78, 0.26, -0.43], [0.02, -0.44, -0.02], [-0.37, 0.26, -0.82]]}, {"site": "N3", "mean": -0.59, "tensor": [[-0.74, 0, -0.51], [0.03, -0.32, -0.05], [-0.59, -0.09, -0.72]]}, {"site": "H1", "mean": 0.17, "tensor": [[0.13, 0.01, -0.02], [0.01, 0.24, -0.01], [0.02, -0.01, 0.15]]}, {"site": "H2", "mean": 0.1, "tensor": [[0.02, -0.08, 0.01], [-0.05, 0.18, 0.01], [0.01, 0.02, 0.11]]}, {"site": "H3", "mean": 0.17, "tensor": [[0.18, 0.03, 0.02], [0.01, 0.19, -0.03], [-0.01, -0.03, 0.14]]}, {"site": "H4", "mean": 0.3, "tensor": [[0.28, -0.13, 0.02], [-0.08, 0.41, -0.04], [-0.03, -0.03, 0.21]]}, {"site": "H5", "mean": 0.31, "tensor": [[0.28, 0.18, 0.04], [0.09, 0.46, 0.07], [-0.02, 0.04, 0.21]]}, {"site": "H6", "mean": 0.13, "tensor": [[0.08, -0.08, -0.12], [-0.05, 0.17, 0], [-0.08, 0.02, 0.15]]}, {"site": "S", "mean": 3.36, "tensor": [[3.33, -0.15, 0.21], [0.05, 3.35, -0.1], [0.11, 0.16, 3.42]]}, {"site": "Cl", "mean": -1.08, "tensor": [[-1.02, -0.02, -0.06], [0.04, -1.32, -0.03], [-0.03, 0.03, -0.89]]}]}, "structure": {"cell": {"a": 6.55, "b": 7.757, "c": 10.353, "beta": 99.32}, "sites": [["Cd", "2a", 0.0141, 0.0004, 0.4935], ["C", "2a", 0.0299, 0.7918, 0.9763], ["C", "2a", 0.0219, 0.247, 0.903], ["C", "2a", 0.12, 0.2872, 0.1352], ["C", "2a", 0.2216, 0.1964, 0.8919], ["C", "2a", 0.3192, 0.2371, 0.1228], ["C", "2a", 0.3714, 0.1898, 0.0029], ["C", "2a", 0.3964, 0.6041, 0.7204], ["C", "2a", 0.4344, 0.8801, 0.7006], ["O", "2a", 0.1212, 0.6124, 0.3226], ["O", "2a", 0.1305, 0.926, 0.3008], ["O", "2a", 0.3654, 0.7471, 0.1996], ["N", "2a", 0.2447, 0.6598, 0.6324], ["N", "2a", 0.2676, 0.834, 0.6203], ["N", "2a", 0.4815, 0.2391, 0.2333], ["H", "2a", 0.0849, 0.3222, 0.2303], ["H", "2a", 0.1864, 0.8317, 0.97], ["H", "2a", 0.2605, 0.1658, 0.7968], ["H", "2a", 0.4281, 0.4719, 0.7501], ["H", "2a", 0.4983, 1.0087, 0.7141], ["H", "2a", 0.4717, 0.6528, 0.0049], ["S", "2a", 0.1647, 0.7585, 0.2416], ["Cl", "2a", 0.2594, 0.2591, 0.5162]], "relaxed_in": "r²SCAN+rVV10", "starting_structure": "a measured one from the Crystallography Open Database"}, "ground_state": {"method": "r²SCAN+rVV10", "program": "dft", "energy_above_hull_meV_per_atom": 251, "magnetic_order": "none"}, "notes_on_the_results": {"notes": ["Light that passes straight through the layers has indices of 1.620 and 1.804, which differ by 0.183."]}, "run_times": {"this_property": ["HSE06 single point (46 atoms, 6 k-points): 39 s on 16 vCPUs (Intel Xeon).", "HSE06 DFPT permittivity and Born charges with their ground state (46 atoms, 6 k-points, further k-points of its own for the field's response): 3.9 min on 16 vCPUs (Intel Xeon).", "Together these used 73 vCPU-minutes."]}}